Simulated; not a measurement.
{"formula": "Pb2ZrTiO6", "space_group": "R3m", "property": "point defect", "of": {"defect": "Ru on Ti's site"}, "method": {"name": "HSE06 supercell at one k-point, with the atoms relaxed from where r²SCAN left them after a search in PBEsol, and corrected for its size, with r²SCAN's changes of energy in a larger supercell of 130 atoms", "program": "VASP 6.6.1, with our DFT code for the band gap and the permittivities, and pydefect 0.10.1 for the correction", "known_error": "Twelve levels of V to Ni in five semiconductors, none an oxide or halide, lay 0.2 eV too near the valence band on average and up to 0.75; those tests had no larger supercell, no relaxation in the hybrid and no 4d or 5d guest. This method failed a later check on impurities of many sorts, though it would have passed without the cases in Ge. It missed 11 of 52 measured levels, and we allowed at most a fifth. With each missed one put at a band edge, it was off by 17% of the gap on average, and a guess of mid-gap by 24%. That leaves out 54 more, which it hadn't settled or hadn't been run for. Of the 33 in hosts other than Ge it missed 2, and was off by 9%, against that guess's 24%."}, "notes": ["Charges from +4 to −4 were calculated, in a supercell of 60 atoms whose images lie 10.0 Å apart. There, at one mean-value k-point, away from Γ, VASP relaxed 52 defect structures with PBEsol, and then, with r²SCAN, the best at each charge that the defect held. A relaxation stops, often at its first step in the second functional, once it is predicted to gain under 4 meV more in the first or 8 meV in the second, and that gain is counted. One that runs out of steps may have up to 50 meV left. The size correction (after Kumagai and Oba) uses a static permittivity of 30 to 171 by axis.", "Each charge's spin was chosen at a k-point that splits degenerate levels, and in PBEsol unless another came close there, so a higher one may be the true one. Only the nearest neighbours are listed, so longer bonds may be left out.", "In such a compound of Pb and Ti, HSE06's gap may be too wide as well as too narrow, and the levels' depths err with it.", "The remaining notes are on the crystal's structure and ground state.", "In a wide-gap oxide of Ti, V, Nb, Ta, Mo or W, the gap in r²SCAN is typically 0 to 15% below the measured edge of absorption, by our tests."], "caution": "Some of these results are doubtful; see the notes after them.", "structure": {"cell": {"a": 5.735, "c": 14.245}, "sites": [["Pb", "3a", 0, 0, 0], ["Pb", "3a", 0, 0, 0.4975], ["Zr", "3a", 0, 0, 0.7296], ["Ti", "3a", 0, 0, 0.2297], ["O", "9b", 0.1667, 0.8333, 0.2936], ["O", "9b", 0.1768, 0.8232, 0.7987]], "relaxed_in": "r²SCAN", "starting_structure": "a calculated one from the Materials Project"}, "values": {"host_band_gap_eV": 3.9, "stable_charges": [2, 1, 0, -1, -2], "transition_levels": [{"charges": "+2/+1", "above_valence_band_eV": 0.09, "below_conduction_band_eV": 3.81}, {"charges": "+1/0", "above_valence_band_eV": 1.49, "below_conduction_band_eV": 2.41}, {"charges": "0/-1", "above_valence_band_eV": 2.06, "below_conduction_band_eV": 1.84}, {"charges": "-1/-2", "above_valence_band_eV": 2.73, "below_conduction_band_eV": 1.17}], "capture_of_a_carrier": {"charge_before": -1, "captures": "hole", "zero_phonon_line_eV": 2.06, "relaxation_energy_eV": 0.79, "mean_phonon_energy_meV": 71, "huang_rhys_factor": null, "classical_barrier_to_nonradiative_capture_eV": 0.51, "emission_peak_if_radiative_eV": 1.27, "emission_width_at_300_K_eV": 0.6}}, "ground_state": {"method": "r²SCAN", "program": "our DFT code", "energy_above_hull_meV_per_atom": 31, "magnetic_order": "none"}, "notes_on_the_results": {"notes": ["VASP then relaxed the perfect cell and nine of the defect's structures in HSE06, on the same lattice. The perfect cell's atoms moved by up to 0.03 Å, which gained 0.04 eV, and the defect's structures were given the same moves beforehand. The valence-band top is the perfect cell's highest level, moved by r²SCAN's step from its k-point to the true top. The gap of 3.90 eV is HSE06's by our DFT code on r²SCAN's structure, plus the 0.02 eV by which relaxing widened it at the cell's k-point. These values leave out spin–orbit coupling, which narrows the ground state's gap by 0.04 eV.", "With r²SCAN, VASP also relaxed the states that are stable or nearly so in a larger supercell, of 130 atoms whose images lie 12.8 Å apart, and corrected them likewise. That changed their energies by +0.23 eV at +4, +0.13 eV at +3, +0.08 eV at +2, +0.01 eV at +1, +0.02 eV at 0, −0.05 eV at −1 and −0.07 eV at −2. HSE06 wasn't run in that cell, and its energies at those charges are given the same changes.", "As the Fermi level rises through the gap, the defect's charge goes from +2 to +1, then 0, then −1, then −2. (+2/+1) lies 0.09 eV above the valence-band top and 3.81 eV below the conduction-band bottom. (+1/0) lies 1.49 eV above the valence-band top and 2.41 eV below the conduction-band bottom. (0/−1) lies 2.06 eV above the valence-band top and 1.84 eV below the conduction-band bottom. (−1/−2) lies 2.73 eV above the valence-band top and 1.17 eV below the conduction-band bottom.", "Counting from the valence-band top, the study from r²SCAN's energies, in HSE06's gap of 3.88 eV on r²SCAN's structure, has (+4/+3) at 0.32 eV; (+3/+2) at 0.42 eV; (+2/+1) at 0.44 eV; (+1/0) at 1.85 eV; (0/−1) at 2.29 eV; (−1/−2) at 2.77 eV.", "At a charge of −2, it has 6 O at 2.07 to 2.13 Å, where Ti had 6 O at 1.88 to 2.10 Å. At a charge of −1, with one unpaired electron and 86% of the atoms' spin on one Ru, it has 6 O at 2.02 to 2.08 Å, where Ti had 6 O at 1.88 to 2.10 Å. At a charge of 0, with two unpaired electrons and 81% of the atoms' spin on one Ru, it has 6 O at 1.90 to 2.02 Å, where Ti had 6 O at 1.88 to 2.10 Å. At a charge of +1, with three unpaired electrons and 74% of the atoms' spin on one Ru, it has 6 O at 1.89 to 1.98 Å, where Ti had 6 O at 1.88 to 2.10 Å. At a charge of +2, with two unpaired electrons and 74% of the atoms' spin on one Ru, it has 6 O at 1.83 to 1.98 Å, where Ti had 6 O at 1.88 to 2.10 Å.", "At a charge of −4 it can rearrange, but the best such structure that was found misses being stable by 0.64 eV where it comes nearest: it has 3 O at 1.88 to 2.07 Å, where Ti had 6 O at 1.88 to 2.10 Å (of which 3 O are now 2.90 to 3.31 Å away), and lies 1.1 Å off the site, and one O atom has moved 0.8 Å away from the defect's site.", "The defect's own relaxation in HSE06 gained 0.16 eV at +4, 0.17 eV at +3, 0.06 eV at +2, 0.04 eV at +1, 0.04 eV at 0, 0.10 eV at −1, 0.15 eV at −2, 0.07 eV at −3 and 0.08 eV at −4.", "At a charge of −1 the defect can capture a hole from the valence-band top, which frees 2.06 eV. The atoms then move, by 5.4 amu^½ Å in mass-weighted distance, and give 0.79 eV to phonons, so the emission peaks at 1.27 eV. Of that relaxation, 0.31 eV is the correction for the cell's size, mostly for the ions' polarisation beyond it. The motion and its forces are only those within the cell. By the forces that set off that motion, the phonons' mean energy is 71 meV, and so the Huang–Rhys factor is 11. That makes the band 0.56 eV wide at half its height in the cold, and 0.60 eV at 300 K. The two states' parabolas cross 0.51 eV up, which is the classical barrier to capture without light. Any error in HSE06's gap passes into these energies. Stiff modes rule the phonons' mean energy, and far softer ones the atoms' motion, so that Huang–Rhys factor can't be trusted. This isn't the light of a transition within Ru's own d or f shells, which wasn't calculated. In our one test, HSE06 put the emission of C in GaN 0.6 eV too low.", "Where Ru has a partly filled d or f shell, its levels are less sure, since its starting structures and spins come from semilocal functionals, and a hybrid too can misplace such a shell. That near the valence-band top, and at so high a charge, (+2/+1) may not lie in the gap at all, given the error of the correction for the cell's size.", "The functionals r²SCAN and HSE06 agree that this defect can turn positive (a donor level) or negative (an acceptor level), but not on its charges: in r²SCAN it is stable at a charge of +4, +3, +2, +1, 0, −1 and −2; in HSE06 at +2, +1, 0, −1 and −2. A level counts here however deep it is, and needn't dope the crystal. The defect has no settled list of charges in DD-RSH-CAM. Of the levels that can be compared, (+1/0) differs most: r²SCAN and HSE06 put it 48% and 38% of the way up their gaps, and differ by 10% of the gap. Levels that aren't settled in DD-RSH-CAM are left out of this comparison, and the functionals may differ more on those. These results aren't independent: each hybrid starts from r²SCAN's structures and spins and tries no other charge, and r²SCAN takes HSE06's band edges.", "The remaining notes are on the crystal's structure and ground state.", "Another structure of this formula, one from the Materials Project in space group P4mm, lies 10 meV per atom below the crystal."]}, "run_times": {"this_property": ["Our DFT code, r²SCAN single point (10 atoms, 4×4×4 k-mesh): 6 s on 4 vCPUs (AMD EPYC).", "Our DFT code, HSE06 single point with band energies (10 atoms, 50 k-points, bands at 3 k-points): 34 s on 16 vCPUs (AMD EPYC).", "Our DFT code, r²SCAN single point with band energies (10 atoms, 5×5×5 k-mesh, bands at 4 k-points): 7 s on 4 vCPUs (AMD EPYC).", "Our DFT code, r²SCAN DFPT Γ-point phonons, permittivity and Born charges with their ground state (10 atoms, 4×4×4 k-mesh, further k-points of its own for the field's response): 17 s on 16 vCPUs (AMD EPYC).", "Our DFT code, r²SCAN DFPT Γ-point phonons with their ground state (10 atoms, 320 k-points): 36 s on 16 vCPUs (AMD EPYC).", "pydefect, finite-size charge corrections, 66 runs: 2 to 3 s each on 4 vCPUs, summing to 2.7 min.", "Its runs, timed or not, include those on the perfect crystal, and the semilocal search for the defect's structures."]}}